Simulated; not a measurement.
{"formula": "CaBi2F8", "space_group": "C2/m", "property": "lattice thermal conductivity", "of": {"temperature_K": 300}, "method": {"name": "harmonic phonons by finite displacements in r²SCAN", "program": "Our DFT code for the forces and phonopy 4.13 for the interpolation, with our own scripts for the force constants and sums", "known_error": "In our tests of r²SCAN, 11 of 136 crystals with a measured structure had an imaginary mode, and in 7 crystals whose lowest mode was at 20i to 73i cm⁻¹, VASP's lay within 9 cm⁻¹ of it."}, "notes": ["Wavevectors q are in the reciprocal axes of the conventional cell. After ≡ comes the shortest equivalent one.", "The vibrations are calculated without spin–orbit coupling, which can shift them with such heavy atoms.", "The remaining notes are on the crystal's structure and ground state.", "Without spin–orbit coupling, the gap in r²SCAN of a compound of Pb, Bi or Po can be far wider than the real one, as it is in PbTe and Bi₂Te₃.", "With spin–orbit coupling a gap in r²SCAN is usually too narrow, so it needn't be nearer the real one than the gap without."], "caution": "Some of these results are doubtful; see the notes after them.", "values": {"conductivity_W_per_m_K": null}, "structure": {"cell": {"a": 7.057, "b": 10.289, "c": 4.31, "beta": 104.63}, "sites": [["Ca", "2a", 0, 0, 0], ["Bi", "4h", 0, 0.3182, 0.5], ["F", "4g", 0, 0.2293, 0], ["F", "4i", 0.3456, 0, 0.1734], ["F", "8j", 0.1866, 0.1332, 0.583]], "relaxed_in": "r²SCAN", "starting_structure": "a calculated one from the Alexandria database"}, "ground_state": {"method": "r²SCAN", "program": "our DFT code", "energy_above_hull_meV_per_atom": 73, "magnetic_order": "none"}, "notes_on_the_results": {"notes": ["No conductivity was calculated, since the Boltzmann equation needs every phonon to be real.", "There are imaginary modes at 6 of the 6 wavevectors that were calculated. The lowest calculated mode is 121i cm⁻¹ at the zone-boundary point q = (1, 0, 0) ≡ (0, 1, 0). It has 83% of its kinetic energy on Ca and 17% on F, and moves the atoms mostly along c. Ca moves furthest. So the crystal would distort at 0 K, unless zero-point motion prevents it. Heat can make such a structure stable, which harmonic phonons can't show."]}, "run_times": {"this_property": ["Our DFT code, r²SCAN single point, 23 runs (11 atoms, 96 k-points): 7 to 31 s each on 4 vCPUs, summing to 7.0 min.", "Our DFT code, r²SCAN single point, 67 runs (22 atoms, 48 k-points): 6 to 25 s each on 16 vCPUs, summing to 13 min.", "Our DFT code, r²SCAN DFPT permittivity and Born charges with their ground state (11 atoms, 80 k-points, further k-points of its own for the field's response): 6 s on 16 vCPUs (AMD EPYC).", "phonopy, phonon spectrum and thermal properties from given force constants (11 atoms): 4 s on 4 vCPUs (AMD EPYC).", "phonopy, phonon density of states from given force constants (11 atoms): 3 s on 4 vCPUs (AMD EPYC).", "Together these used 3.9 vCPU-hours."]}}